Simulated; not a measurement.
{"formula": "MoO3", "space_group": "Pnma", "property": "the electronic and static permittivities, Born charges and optical vibrations at Γ", "method": {"name": "the dielectric response, starting from the crystal as relaxed in r²SCANh", "program": "our DFT code", "run_in": "r²SCANh", "by_quantity": ["birefringence: r²SCANh, of the electrons alone, at long wavelengths; in size", "refractive index: r²SCANh, of the electrons alone, at long wavelengths"], "in_general": "Perturbation theory gives the electronic permittivity and, except in most magnets, the Born charges. Where it can't take the ground state's functional, another stands in. Harmonic vibrations give the ions' part. Against measurements, r²SCAN's electronic permittivity was typically 5% off (HSE06's 2%), at worst 31% high or 66% low, and the top frequency 3%. Across 120 crystals, r²SCAN's static permittivity was typically 4% off below 20, and 21% above. Our DFT code gives the electrons' response and force constants. A repeat uses VASP. Our own scripts take slopes where runs give only forces or Berry phases, impose symmetry and sum rules, find the modes, and apply Gonze and Lee's formulas.", "caveats": ["Our DFT code calculated the response to a field and the vibrations at Γ by perturbation theory in r²SCANh, for the relaxed crystal. The force constants come from a coarser k-mesh than usual, and are corrected by the change that r²SCAN shows between the two. The field's k-mesh was a little too coarse. So the response is corrected by two thirds of the change that r²SCAN shows from that mesh to a converged one, since HSE06's electronic permittivity changed by about that share in our tests."]}, "structure": {"cell": {"a": 14.461, "b": 3.663, "c": 3.915}, "sites": [["Mo", "4c", 0.1005, 0.25, 0.0791], ["O", "4c", 0.086, 0.25, 0.5183], ["O", "4c", 0.2145, 0.25, 0.0341], ["O", "4c", 0.4369, 0.25, 0.5]], "relaxed_in": "r²SCANh", "starting_structure": "a measured one from the Crystallography Open Database"}, "values": {"electronic_permittivity": 4.46, "static_permittivity": 13.1, "refractive_index": 2.113, "birefringence": 0.315, "lowest_optical_vibration_at_Γ_in_cm⁻¹": 31, "highest_vibration_at_Γ_without_the_longitudinal_shift_in_cm⁻¹": 1086, "highest_vibration_at_Γ_with_the_longitudinal_shift_in_cm⁻¹": 1089}, "notes_on_the_results": {"notes": ["Our DFT code calculated the response to a field and the vibrations at Γ by perturbation theory in r²SCANh, for the relaxed crystal. The force constants come from a coarser k-mesh than usual, and are corrected by the change that r²SCAN shows between the two. The field's k-mesh was a little too coarse. So the response is corrected by two thirds of the change that r²SCAN shows from that mesh to a converged one, since HSE06's electronic permittivity changed by about that share in our tests. Uncorrected, its mean is 4.41.", "Electronic permittivity ε∞, with the ions held: 3.73 along a, 5.05 along b and 4.61 along c, with a mean of 4.46. Well below the gap and above the vibrations, the mean gives a refractive index of 2.113, and the birefringence is 0.315. Light that passes straight through the layers has indices of 2.148 and 2.246, which differ by 0.098.", "Born charges in e, as means over directions: Mo +6.18 (principal values +4.48, +6.63 and +7.43), O1 −2.17 (principal values −4.76, −1.12 and −0.62), O2 −1.18 (principal values −2.39, −0.58 and −0.56), O3 −2.84 (principal values −5.73, −1.75 and −1.03).", "Static permittivity, with the ions free and the cell held: 5.68 along a, 24.4 along b and 9.39 along c, with a mean of 13.1. For a field straight across the layers it is 5.68. Of the 8.68 that the ions add to the mean, 3.97 comes from the vibration at 267 cm⁻¹ (kinetic energy 71% O and 29% Mo), 1.92 from that at 539 cm⁻¹ (96% O) and 0.75 from that at 810 cm⁻¹ (90% O). The lowest vibration that adds 0.1 or more is at 192 cm⁻¹ (100% O), and adds 0.55. The polar vibrations' mean frequency, weighted by what each adds and taken over inverse squares, is 316 cm⁻¹. That leaves out those under 192 cm⁻¹, which together add only 0.02.", "Optical vibrations at Γ, without the longitudinal shift, run from 31 to 1086 cm⁻¹, and number 45. The lowest one's kinetic energy is 67% Mo and 33% O, and the highest one's 85% O and 15% Mo. With the field that a long polar wave brings, the highest frequency in any direction is 1089 cm⁻¹."]}, "run_times": {"this_calculation": ["Our DFT code, r²SCANh DFPT Γ-point phonons with their ground state (16 atoms, 18 k-points): 18 min on 16 vCPUs (AMD EPYC).", "Our DFT code, r²SCAN DFPT Γ-point phonons with their ground state, 2 runs (16 atoms): 70 s (18 k-points) and 2.1 min (50 k-points) on 16 vCPUs (AMD EPYC).", "Our DFT code, r²SCANh single point (16 atoms, 16 k-points): 13 s on 16 vCPUs (AMD EPYC).", "Our DFT code, r²SCANh DFPT permittivity and Born charges with their ground state (16 atoms, 16 k-points): 2.5 min on 16 vCPUs (AMD EPYC).", "Our DFT code, r²SCAN DFPT permittivity and Born charges with their ground state (16 atoms, 16 k-points): 2.1 min on 4 vCPUs (Intel Xeon).", "Our DFT code, r²SCAN DFPT permittivity and Born charges with their ground state (16 atoms, 50 k-points, 144-point k-mesh for the field's response in a reduced basis): 3.9 min on 16 vCPUs (AMD EPYC).", "Together these used 7.7 vCPU-hours."]}}